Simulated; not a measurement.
{"formula": "Li4SrP2", "space_group": "R-3m", "property": "electric field gradients and quadrupole couplings", "method": {"name": "r²SCAN", "program": "dft", "known_error": "In our tests on 74 crystals, 83 quadrupole couplings of various elements lay typically 10% from the measured ones, and within 25% four times in five, though small ones can be far off."}, "notes": ["The gradients are for atoms at rest. Vzz is the tensor's principal value of largest size. A coupling is the size of eQVzz/h, for the isotope's tabulated quadrupole moment Q (Stone, IAEA, INDC(NDS)-0833, 2021). A site's number counts its element's sites in the structure's order.", "The remaining notes are on the crystal's structure and ground state.", "The gap in r²SCAN is typically 20 to 30% too narrow, by our tests."], "structure": {"cell": {"a": 4.284, "c": 23.526}, "sites": [["Li", "6c", 0, 0, 0.1377], ["Li", "6c", 0, 0, 0.4298], ["Sr", "3a", 0, 0, 0], ["P", "6c", 0, 0, 0.2458]], "relaxed_in": "r²SCAN", "starting_structure": "a calculated one from the Materials Project"}, "values": {"sites": {"Li1": {"Vzz_1e21_V_per_m2": -0.078, "asymmetry": 0.0, "Vzz_axis": "along c (towards a neighbouring P)", "isotope": "7Li", "quadrupole_coupling_size_MHz": 0.076, "highest_NQR_line_MHz": 0.038}, "Li2": {"Vzz_1e21_V_per_m2": 0.33, "asymmetry": 0.0, "Vzz_axis": "along c", "isotope": "7Li", "quadrupole_coupling_size_MHz": 0.32, "highest_NQR_line_MHz": 0.16}, "Sr": {"Vzz_1e21_V_per_m2": -2.29, "asymmetry": 0.0, "isotope": "87Sr", "quadrupole_coupling_size_MHz": 16.9, "highest_NQR_line_MHz": 2.82}, "P": {"Vzz_1e21_V_per_m2": 1.28, "asymmetry": 0.0}}}, "ground_state": {"method": "r²SCAN", "program": "dft", "energy_above_hull_meV_per_atom": 0, "magnetic_order": "none"}, "run_times": {"this_property": ["r²SCAN single point with electric field gradients (7 atoms, 392 k-points): 5 s on 4 vCPUs (AMD EPYC)."]}}